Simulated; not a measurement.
{"formula": "InSb3Se6", "space_group": "P2_1/m", "property": "effective masses", "method": {"name": "r²SCAN+rVV10 without spin–orbit coupling or phonons, as the bare bands' conductivity masses, averaged over each edge's carriers at 300 K", "program": "The DFT code and BoltzTraP2 26.3.1", "known_error": "In our tests against HSE06 with spin–orbit coupling, r²SCAN's mean masses were 8% off for the electrons of 12 semiconductors and 13% off for the holes of nine, which were mostly too light."}, "notes": ["A carrier's mass is the harmonic mean over directions.", "The distance to the next band is the least at one k-point, among the states within 0.1 eV of the edge.", "Spin–orbit coupling on its heavy atoms can change the masses markedly.", "Coordinates of k are in the reciprocal axes of the conventional cell."], "caution": "The crystal's structure or ground state is in some doubt; see the notes after the results.", "structure": {"cell": {"a": 9.44, "b": 3.988, "c": 14.643, "beta": 89.5}, "sites": [["In", "2e", 0.1462, 0.25, 0.4466], ["Sb", "2e", 0.3278, 0.25, 0.9621], ["Sb", "2e", 0.5105, 0.25, 0.6373], ["Sb", "2e", 0.9738, 0.25, 0.2013], ["Se", "2e", 0.0237, 0.25, 0.6136], ["Se", "2e", -0.038, 0.25, -0.0893], ["Se", "2e", 0.3213, 0.25, 0.2976], ["Se", "2e", 0.5911, 0.25, 0.9097], ["Se", "2e", 0.6615, 0.25, 0.4854], ["Se", "2e", 0.6984, 0.25, 0.1831]], "relaxed_in": "r²SCAN+rVV10", "starting_structure": "a calculated one from the Alexandria database"}, "values": {"electron_mass_mₑ": 0.25, "electron_masses_by_direction_mₑ": {"along b": 0.16, "at 5° from c": 0.17, "at 5° from the normal to the bc plane": 3.8}, "electron_density_of_states_mass_mₑ": 0.44, "effective_density_of_conduction_states_at_300_K_per_cm3": 7.3e+18, "conduction_bottom_at": "zone-boundary point k = (0.5, 0, 0)", "distance_to_the_next_conduction_band_eV": 0.14, "hole_mass_mₑ": 0.45, "hole_masses_by_direction_mₑ": {"along c": 0.24, "along b": 0.49, "along a": 2.5}, "hole_density_of_states_mass_mₑ": 0.69, "effective_density_of_valence_states_at_300_K_per_cm3": 1.4e+19, "valence_top_at": "zone-boundary point k = (0.5, 0, 0)", "distance_to_the_next_valence_band_eV": 0.76}, "ground_state": {"method": "r²SCAN+rVV10", "program": "dft", "energy_above_hull_meV_per_atom": 12, "magnetic_order": "none"}, "notes_on_the_results": {"notes": ["The remaining notes are on the crystal's structure and ground state.", "The crystal's relaxation moved far from the starting structure.", "The ground state's band edges weren't searched for again with spin–orbit coupling, so its gap with that may be too wide.", "In r²SCAN+rVV10, a gap as narrow as this crystal's is often half the real one, or less."]}, "run_times": {"this_property": ["r²SCAN+rVV10 single point with band energies, 6 runs (20 atoms, 48 k-points): from 18 s (bands at 32 k-points) to 65 s (bands at 320 k-points) on 16 vCPUs (AMD EPYC), summing to 5.0 min.", "BoltzTraP2, band interpolation and Boltzmann transport (20 atoms, 4 bands, 666 irreducible k-points): 12 s on 4 vCPUs (Intel Xeon).", "Together these used 81 vCPU-minutes."]}}